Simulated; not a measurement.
{"series": "A surface atom hands back one end group and leaves with two (the surface: Si(100)-(2×1), with one Cl on each dimer atom; the site: 1; the atom's end groups: Cl₃; the atom's bonds to the solid: 1; the earlier steps: 2 × Cl₂; the group that moves: Cl)", "what_changes": "the reacting element", "about": "These values are gathered from the members' own records, and the series may have further members that aren't given here. A pair of members is compared in the methods that have both. The methods disagree on it if two put it in opposite orders, each by more than any stated margin, and it's otherwise too close to tell if one is within that margin. Signs are counted likewise. A percentage is null where the mean size is within the margin. Agreement between methods doesn't show that they're right.", "quantities": [{"quantity": "the barrier from the lowest earlier minimum on the surface to the saddle, in eV", "methods_and_checks": ["Plane-wave PAW DFT on slabs in the DFT code, with no zero-point terms. A learned potential proposed the structures, r²SCAN+rVV10 converged them, and any other method is a single point on those. Against seven measured activation energies of eliminations from silanes, halodisilanes and germanes in the gas, r²SCAN+rVV10 with zero-point terms was off by 0.18 eV on average (8%), and missed our mark on the changes between like reactions (0.28 eV off, or about 100% of their mean size). On those molecules ωB97M-V (7%) and CCSD(T) (5%) met our marks. Taking SiF₂, SiCl₂, GeCl₂ or GeBr₂ out of a whole dimer on a perfect (100) terrace needed about twice the energy that their measured desorption temperatures imply (2.1 eV or 93% more, for an assumed prefactor of 10¹⁴ per second), which missed our mark, so a real face probably loses them by another route. RPBE has no dispersion term, so can put a state that dispersion binds, as it does a large adsorbed molecule, far too high. The methods' agreement is therefore also counted without it. A value “on a cluster” is a hybrid's on the slab, corrected to the named method on a cluster that is cut from it, and so isn't independent of that hybrid's."], "members": [{"member": "Ge", "note": "Its own record lists a doubt. On its path the group first parts from its back bond, and only then hands over its Cl. Earlier steps left its group in a pit, and the value includes the relief of any strain there. Its layer is crowded, and the value includes that strain or its relief.", "r²SCAN+rVV10": 0.27, "HSE06-D3(BJ)": 0.22, "rev-vdW-DF2": 0.26, "RPBE": 0.39, "ωB97M-V on a cluster": 0.17}, {"member": "Si", "note": "Its own record lists a doubt. Earlier steps left its group in a pit, and the value includes the relief of any strain there. Its layer is crowded, and the value includes that strain or its relief.", "r²SCAN+rVV10": 0.91, "CCSD(T) on a cluster": 1.09, "HSE06-D3(BJ)": 0.9, "rev-vdW-DF2": 0.72, "RPBE": 0.67, "ωB97M-V": 0.94}], "agreement": {"margin": 0.03, "all methods but RPBE and ωB97M-V on a cluster and CCSD(T) on a cluster": {"on_each_member's_sign": {"agree": 2, "disagree": 0}, "on_each_pair's_order": {"agree": 1, "disagree": 0}}, "all methods": {"on_each_member's_sign": {"agree": 2, "disagree": 0}, "on_each_pair's_order": {"agree": 1, "disagree": 0}}, "HSE06-D3(BJ) against r²SCAN+rVV10": {"on_each_member's_sign": {"agree": 2, "disagree": 0}, "on_each_pair's_order": {"agree": 1, "disagree": 0}, "mean_difference": -0.03, "mean_absolute_difference_as_percent_of_the_mean_size": 5.1, "mean_absolute_difference_in_changes_between_members_as_percent_of_their_mean_size": 6.3}, "rev-vdW-DF2 against r²SCAN+rVV10": {"on_each_member's_sign": {"agree": 2, "disagree": 0}, "on_each_pair's_order": {"agree": 1, "disagree": 0}, "mean_difference": -0.1, "mean_absolute_difference_as_percent_of_the_mean_size": 16.9, "mean_absolute_difference_in_changes_between_members_as_percent_of_their_mean_size": 28.1}, "RPBE against r²SCAN+rVV10": {"on_each_member's_sign": {"agree": 2, "disagree": 0}, "on_each_pair's_order": {"agree": 1, "disagree": 0}, "mean_difference": -0.06, "mean_absolute_difference_as_percent_of_the_mean_size": 30.5, "mean_absolute_difference_in_changes_between_members_as_percent_of_their_mean_size": 56.2}}}, {"quantity": "the largest rise on the whole way from the reactants to the products, any desorption included, in eV", "methods_and_checks": ["Plane-wave PAW DFT on slabs in the DFT code, with no zero-point terms. A learned potential proposed the structures, r²SCAN+rVV10 converged them, and any other method is a single point on those. Against seven measured activation energies of eliminations from silanes, halodisilanes and germanes in the gas, r²SCAN+rVV10 with zero-point terms was off by 0.18 eV on average (8%), and missed our mark on the changes between like reactions (0.28 eV off, or about 100% of their mean size). On those molecules ωB97M-V (7%) and CCSD(T) (5%) met our marks. Taking SiF₂, SiCl₂, GeCl₂ or GeBr₂ out of a whole dimer on a perfect (100) terrace needed about twice the energy that their measured desorption temperatures imply (2.1 eV or 93% more, for an assumed prefactor of 10¹⁴ per second), which missed our mark, so a real face probably loses them by another route. RPBE has no dispersion term, so can put a state that dispersion binds, as it does a large adsorbed molecule, far too high. The methods' agreement is therefore also counted without it. A value “on a cluster” is a hybrid's on the slab, corrected to the named method on a cluster that is cut from it, and so isn't independent of that hybrid's."], "members": [{"member": "Ge", "note": "Its own record lists a doubt. On its path the group first parts from its back bond, and only then hands over its Cl. Earlier steps left its group in a pit, and the value includes the relief of any strain there. Its layer is crowded, and the value includes that strain or its relief.", "r²SCAN+rVV10": 0.36, "HSE06-D3(BJ)": 0.48, "rev-vdW-DF2": 0.32, "RPBE": 0.39, "ωB97M-V on a cluster": 0.44}, {"member": "Si", "note": "Its own record lists a doubt. Earlier steps left its group in a pit, and the value includes the relief of any strain there. Its layer is crowded, and the value includes that strain or its relief.", "r²SCAN+rVV10": 0.91, "CCSD(T) on a cluster": 1.09, "HSE06-D3(BJ)": 0.94, "rev-vdW-DF2": 0.72, "RPBE": 0.67, "ωB97M-V": 0.94}], "agreement": {"margin": 0.03, "all methods but RPBE and ωB97M-V on a cluster and CCSD(T) on a cluster": {"on_each_member's_sign": {"agree": 2, "disagree": 0}, "on_each_pair's_order": {"agree": 1, "disagree": 0}}, "all methods": {"on_each_member's_sign": {"agree": 2, "disagree": 0}, "on_each_pair's_order": {"agree": 1, "disagree": 0}}, "HSE06-D3(BJ) against r²SCAN+rVV10": {"on_each_member's_sign": {"agree": 2, "disagree": 0}, "on_each_pair's_order": {"agree": 1, "disagree": 0}, "mean_difference": 0.075, "mean_absolute_difference_as_percent_of_the_mean_size": 11.8, "mean_absolute_difference_in_changes_between_members_as_percent_of_their_mean_size": 16.4}, "rev-vdW-DF2 against r²SCAN+rVV10": {"on_each_member's_sign": {"agree": 2, "disagree": 0}, "on_each_pair's_order": {"agree": 1, "disagree": 0}, "mean_difference": -0.115, "mean_absolute_difference_as_percent_of_the_mean_size": 18.1, "mean_absolute_difference_in_changes_between_members_as_percent_of_their_mean_size": 27.3}, "RPBE against r²SCAN+rVV10": {"on_each_member's_sign": {"agree": 2, "disagree": 0}, "on_each_pair's_order": {"agree": 1, "disagree": 0}, "mean_difference": -0.105, "mean_absolute_difference_as_percent_of_the_mean_size": 21.3, "mean_absolute_difference_in_changes_between_members_as_percent_of_their_mean_size": 49.1}}}, {"quantity": "the reaction energy, in eV", "methods_and_checks": ["Plane-wave PAW DFT on slabs in the DFT code, with no zero-point terms. A learned potential proposed the structures, r²SCAN+rVV10 converged them, and any other method is a single point on those. Against seven measured activation energies of eliminations from silanes, halodisilanes and germanes in the gas, r²SCAN+rVV10 with zero-point terms was off by 0.18 eV on average (8%), and missed our mark on the changes between like reactions (0.28 eV off, or about 100% of their mean size). On those molecules ωB97M-V (7%) and CCSD(T) (5%) met our marks. Taking SiF₂, SiCl₂, GeCl₂ or GeBr₂ out of a whole dimer on a perfect (100) terrace needed about twice the energy that their measured desorption temperatures imply (2.1 eV or 93% more, for an assumed prefactor of 10¹⁴ per second), which missed our mark, so a real face probably loses them by another route. RPBE has no dispersion term, so can put a state that dispersion binds, as it does a large adsorbed molecule, far too high. The methods' agreement is therefore also counted without it. A value “on a cluster” is a hybrid's on the slab, corrected to the named method on a cluster that is cut from it, and so isn't independent of that hybrid's."], "members": [{"member": "Ge", "note": "Its own record lists a doubt. On its path the group first parts from its back bond, and only then hands over its Cl. Earlier steps left its group in a pit, and the value includes the relief of any strain there. Its layer is crowded, and the value includes that strain or its relief.", "r²SCAN+rVV10": -0.34, "HSE06-D3(BJ)": -0.25, "rev-vdW-DF2": -0.6, "RPBE": -1.99, "ωB97M-V on a cluster": -0.5}, {"member": "Si", "note": "Its own record lists a doubt. Earlier steps left its group in a pit, and the value includes the relief of any strain there. Its layer is crowded, and the value includes that strain or its relief.", "r²SCAN+rVV10": 0.81, "CCSD(T) on a cluster": 0.83, "HSE06-D3(BJ)": 0.94, "rev-vdW-DF2": 0.55, "RPBE": -0.78, "ωB97M-V": 0.73}], "agreement": {"margin": 0.03, "all methods but RPBE and ωB97M-V on a cluster and CCSD(T) on a cluster": {"on_each_member's_sign": {"agree": 2, "disagree": 0}, "on_each_pair's_order": {"agree": 1, "disagree": 0}}, "all methods": {"on_each_member's_sign": {"agree": 1, "disagree": 1}, "on_each_pair's_order": {"agree": 1, "disagree": 0}}, "HSE06-D3(BJ) against r²SCAN+rVV10": {"on_each_member's_sign": {"agree": 2, "disagree": 0}, "on_each_pair's_order": {"agree": 1, "disagree": 0}, "mean_difference": 0.11, "mean_absolute_difference_as_percent_of_the_mean_size": 19.1, "mean_absolute_difference_in_changes_between_members_as_percent_of_their_mean_size": 3.5}, "rev-vdW-DF2 against r²SCAN+rVV10": {"on_each_member's_sign": {"agree": 2, "disagree": 0}, "on_each_pair's_order": {"agree": 1, "disagree": 0}, "mean_difference": -0.26, "mean_absolute_difference_as_percent_of_the_mean_size": 45.2, "mean_absolute_difference_in_changes_between_members_as_percent_of_their_mean_size": 0.0}, "RPBE against r²SCAN+rVV10": {"on_each_member's_sign": {"agree": 1, "disagree": 1}, "on_each_pair's_order": {"agree": 1, "disagree": 0}, "mean_difference": -1.62, "mean_absolute_difference_as_percent_of_the_mean_size": 281.7, "mean_absolute_difference_in_changes_between_members_as_percent_of_their_mean_size": 5.2}}}]}